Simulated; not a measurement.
{"series": "XPS shifts: perfect cells of amorphous In–Ga oxide (In:Ga = 1:2)", "what_changes": "the cell, or the atom", "about": "These values are gathered from the members' own records, and the series may have further members that aren't given here. A pair of members is compared in the methods that have both. The methods disagree on it if two put it in opposite orders, each by more than any stated margin, and it's otherwise too close to tell if one is within that margin. Signs are counted likewise. A percentage is null where the mean size is within the margin. Agreement between methods doesn't show that they're right.", "quantities": [{"quantity": "the binding energy of O 1s less In 3d's, less the same in crystalline In₂O₃, in eV", "methods_and_checks": ["Plane-wave PAW DFT in VASP 6.6.1, with the potentials In_d, Ga_d_GW, Zn, O and H, at 450 eV, in a periodic amorphous cell of about 72 metal atoms, made self-consistent at the one k-point (¼, ¼, ¼). Each run begins with a rough one in PBEsol, which in a charged cell gives a BRMIX warning, as it starts from neutral atoms. Every run is a single point at a structure that r²SCAN relaxed in our DFT code, in a cell that a learned potential had quenched. r²SCAN and LAK are meta-GGAs, and HSE06 is a screened hybrid. A shift is a core electron's binding energy, as XPS sees it, less its element's mean in the perfect cell. An initial-state shift has no hole, and is that of the depth of r²SCAN's 1s level, for the metals too. A shift with the hole comes from the cost in total energy of taking an electron from one atom's O 1s, In 3d, Ga 2p or Zn 2p shell and out of the cell, while the valence electrons relax, without spin, and the atoms and the other core electrons are held. That cost less the 1s level's depth is set against its mean over eight O, or two atoms of that metal, drawn at random from the perfect cell, and the difference is added to the initial-state shift. So a cell's drawn atoms of one element have the same mean shift in every method, and the methods' agreement on the metals is partly by construction. The crystals were relaxed in r²SCAN in VASP, and then run likewise. In, Ga and Zn count as bonded to O within 2.65, 2.35 and 2.5 Å, and to H within 2.45, 2.2 and 2.25, and H to O within 1.3. An initial-state shift can have the wrong sign beside a defect: in our first 450 or so defects, r²SCAN's hole added 0.4 to 1.0 eV at a hydroxyl, and took 0.3 to 1.0 eV from a metal with trapped electrons, 0.2 ± 0.1 from a hydride's metal and 0.1 ± 0.2 from an O beside a vacancy. Beside a charged defect that was alone, with no free carriers, the shifts would be roughly 0.2 eV higher for each positive charge and lower for each negative one, which can be 100% of them, and that isn't added. The few drawn atoms leave the zero of the shifts with a hole unsure by about 0.04 eV, or 8% of a shift of 0.5 eV. In five defects' cells, a cutoff of 600 eV or four k-points moved r²SCAN's shifts by at most 0.01 eV, or 2% of their mean size. Between gases, such shifts were within about 5% of those of PySCF with all electrons, though each metal had only two or three gases. No larger cell was tried, and no second code has repeated a film. Against hydroxyls' measured O 1s shifts in eight crystalline hydroxides and oxyhydroxides, r²SCAN's were 14% (0.16 eV) off on average, mostly too small, which passes our bar of 25%. LAK's and HSE06's were 12% off. In amorphous InGaZnO₄, ZnGa₂O₄ and ZnAl₂O₄, seven separations of O 1s from a metal's line, less the same in that metal's own oxide, were 92% (0.23 eV) off in r²SCAN, which misses that bar, though the sources themselves scatter by 0.1 to 0.3 eV. The shifts of metal–metal bonds in GaSe and InSe had the right sign and were 33% too small, but are too few for a test. No shift at a vacancy or a hydride was checked."], "members": [{"member": "cell 1", "r²SCAN": 0.13, "LAK": 0.12, "HSE06": 0.11}, {"member": "cell 2", "r²SCAN": 0.22, "LAK": 0.21, "HSE06": 0.18}, {"member": "cell 3", "r²SCAN": 0.24, "LAK": 0.23, "HSE06": 0.23}, {"member": "cell 4", "r²SCAN": 0.13, "LAK": 0.16, "HSE06": 0.12}, {"member": "cell 5", "r²SCAN": 0.08, "LAK": 0.1, "HSE06": 0.06}, {"member": "cell 6", "r²SCAN": 0.31, "LAK": 0.32, "HSE06": 0.3}, {"member": "cell 7", "r²SCAN": 0.31, "LAK": 0.33, "HSE06": 0.31}, {"member": "cell 8", "r²SCAN": 0.21, "LAK": 0.22, "HSE06": 0.2}], "agreement": {"margin": 0.05, "all methods": {"on_each_member's_sign": {"agree": 8, "disagree": 0}, "on_each_pair's_order": {"agree": 20, "disagree": 0, "too_close_to_tell": 8}}, "LAK against r²SCAN": {"on_each_member's_sign": {"agree": 8, "disagree": 0}, "on_each_pair's_order": {"agree": 20, "disagree": 0, "too_close_to_tell": 8}, "mean_difference": 0.0075, "mean_absolute_difference_as_percent_of_the_mean_size": 7.4, "mean_absolute_difference_in_changes_between_members_as_percent_of_their_mean_size": 18.2}, "HSE06 against r²SCAN": {"on_each_member's_sign": {"agree": 8, "disagree": 0}, "on_each_pair's_order": {"agree": 21, "disagree": 0, "too_close_to_tell": 7}, "mean_difference": -0.015, "mean_absolute_difference_as_percent_of_the_mean_size": 7.4, "mean_absolute_difference_in_changes_between_members_as_percent_of_their_mean_size": 12.6}}}, {"quantity": "the binding energy of O 1s less Ga 2p's, less the same in crystalline β-Ga₂O₃, in eV", "methods_and_checks": ["Plane-wave PAW DFT in VASP 6.6.1, with the potentials In_d, Ga_d_GW, Zn, O and H, at 450 eV, in a periodic amorphous cell of about 72 metal atoms, made self-consistent at the one k-point (¼, ¼, ¼). Each run begins with a rough one in PBEsol, which in a charged cell gives a BRMIX warning, as it starts from neutral atoms. Every run is a single point at a structure that r²SCAN relaxed in our DFT code, in a cell that a learned potential had quenched. r²SCAN and LAK are meta-GGAs, and HSE06 is a screened hybrid. A shift is a core electron's binding energy, as XPS sees it, less its element's mean in the perfect cell. An initial-state shift has no hole, and is that of the depth of r²SCAN's 1s level, for the metals too. A shift with the hole comes from the cost in total energy of taking an electron from one atom's O 1s, In 3d, Ga 2p or Zn 2p shell and out of the cell, while the valence electrons relax, without spin, and the atoms and the other core electrons are held. That cost less the 1s level's depth is set against its mean over eight O, or two atoms of that metal, drawn at random from the perfect cell, and the difference is added to the initial-state shift. So a cell's drawn atoms of one element have the same mean shift in every method, and the methods' agreement on the metals is partly by construction. The crystals were relaxed in r²SCAN in VASP, and then run likewise. In, Ga and Zn count as bonded to O within 2.65, 2.35 and 2.5 Å, and to H within 2.45, 2.2 and 2.25, and H to O within 1.3. An initial-state shift can have the wrong sign beside a defect: in our first 450 or so defects, r²SCAN's hole added 0.4 to 1.0 eV at a hydroxyl, and took 0.3 to 1.0 eV from a metal with trapped electrons, 0.2 ± 0.1 from a hydride's metal and 0.1 ± 0.2 from an O beside a vacancy. Beside a charged defect that was alone, with no free carriers, the shifts would be roughly 0.2 eV higher for each positive charge and lower for each negative one, which can be 100% of them, and that isn't added. The few drawn atoms leave the zero of the shifts with a hole unsure by about 0.04 eV, or 8% of a shift of 0.5 eV. In five defects' cells, a cutoff of 600 eV or four k-points moved r²SCAN's shifts by at most 0.01 eV, or 2% of their mean size. Between gases, such shifts were within about 5% of those of PySCF with all electrons, though each metal had only two or three gases. No larger cell was tried, and no second code has repeated a film. Against hydroxyls' measured O 1s shifts in eight crystalline hydroxides and oxyhydroxides, r²SCAN's were 14% (0.16 eV) off on average, mostly too small, which passes our bar of 25%. LAK's and HSE06's were 12% off. In amorphous InGaZnO₄, ZnGa₂O₄ and ZnAl₂O₄, seven separations of O 1s from a metal's line, less the same in that metal's own oxide, were 92% (0.23 eV) off in r²SCAN, which misses that bar, though the sources themselves scatter by 0.1 to 0.3 eV. The shifts of metal–metal bonds in GaSe and InSe had the right sign and were 33% too small, but are too few for a test. No shift at a vacancy or a hydride was checked."], "members": [{"member": "cell 1", "r²SCAN": -0.31, "LAK": -0.28, "HSE06": -0.31}, {"member": "cell 2", "r²SCAN": -0.23, "LAK": -0.26, "HSE06": -0.23}, {"member": "cell 3", "r²SCAN": -0.3, "LAK": -0.31, "HSE06": -0.3}, {"member": "cell 4", "r²SCAN": -0.31, "LAK": -0.28, "HSE06": -0.29}, {"member": "cell 5", "r²SCAN": -0.3, "LAK": -0.27, "HSE06": -0.29}, {"member": "cell 6", "r²SCAN": -0.18, "LAK": -0.16, "HSE06": -0.16}, {"member": "cell 7", "r²SCAN": -0.15, "LAK": -0.1, "HSE06": -0.13}, {"member": "cell 8", "r²SCAN": -0.13, "LAK": -0.07, "HSE06": -0.11}], "agreement": {"margin": 0.05, "all methods": {"on_each_member's_sign": {"agree": 8, "disagree": 0}, "on_each_pair's_order": {"agree": 14, "disagree": 0, "too_close_to_tell": 14}}, "LAK against r²SCAN": {"on_each_member's_sign": {"agree": 8, "disagree": 0}, "on_each_pair's_order": {"agree": 14, "disagree": 0, "too_close_to_tell": 14}, "mean_difference": 0.0225, "mean_absolute_difference_as_percent_of_the_mean_size": 13.6, "mean_absolute_difference_in_changes_between_members_as_percent_of_their_mean_size": 38.6}, "HSE06 against r²SCAN": {"on_each_member's_sign": {"agree": 8, "disagree": 0}, "on_each_pair's_order": {"agree": 18, "disagree": 0, "too_close_to_tell": 10}, "mean_difference": 0.0113, "mean_absolute_difference_as_percent_of_the_mean_size": 4.7, "mean_absolute_difference_in_changes_between_members_as_percent_of_their_mean_size": 12.4}}}, {"quantity": "the Ga 2p shift of an atom drawn at random, with the hole, in eV", "methods_and_checks": ["Plane-wave PAW DFT in VASP 6.6.1, with the potentials In_d, Ga_d_GW, Zn, O and H, at 450 eV, in a periodic amorphous cell of about 72 metal atoms, made self-consistent at the one k-point (¼, ¼, ¼). Each run begins with a rough one in PBEsol, which in a charged cell gives a BRMIX warning, as it starts from neutral atoms. Every run is a single point at a structure that r²SCAN relaxed in our DFT code, in a cell that a learned potential had quenched. r²SCAN and LAK are meta-GGAs, and HSE06 is a screened hybrid. A shift is a core electron's binding energy, as XPS sees it, less its element's mean in the perfect cell. An initial-state shift has no hole, and is that of the depth of r²SCAN's 1s level, for the metals too. A shift with the hole comes from the cost in total energy of taking an electron from one atom's O 1s, In 3d, Ga 2p or Zn 2p shell and out of the cell, while the valence electrons relax, without spin, and the atoms and the other core electrons are held. That cost less the 1s level's depth is set against its mean over eight O, or two atoms of that metal, drawn at random from the perfect cell, and the difference is added to the initial-state shift. So a cell's drawn atoms of one element have the same mean shift in every method, and the methods' agreement on the metals is partly by construction. The crystals were relaxed in r²SCAN in VASP, and then run likewise. In, Ga and Zn count as bonded to O within 2.65, 2.35 and 2.5 Å, and to H within 2.45, 2.2 and 2.25, and H to O within 1.3. An initial-state shift can have the wrong sign beside a defect: in our first 450 or so defects, r²SCAN's hole added 0.4 to 1.0 eV at a hydroxyl, and took 0.3 to 1.0 eV from a metal with trapped electrons, 0.2 ± 0.1 from a hydride's metal and 0.1 ± 0.2 from an O beside a vacancy. Beside a charged defect that was alone, with no free carriers, the shifts would be roughly 0.2 eV higher for each positive charge and lower for each negative one, which can be 100% of them, and that isn't added. The few drawn atoms leave the zero of the shifts with a hole unsure by about 0.04 eV, or 8% of a shift of 0.5 eV. In five defects' cells, a cutoff of 600 eV or four k-points moved r²SCAN's shifts by at most 0.01 eV, or 2% of their mean size. Between gases, such shifts were within about 5% of those of PySCF with all electrons, though each metal had only two or three gases. No larger cell was tried, and no second code has repeated a film. Against hydroxyls' measured O 1s shifts in eight crystalline hydroxides and oxyhydroxides, r²SCAN's were 14% (0.16 eV) off on average, mostly too small, which passes our bar of 25%. LAK's and HSE06's were 12% off. In amorphous InGaZnO₄, ZnGa₂O₄ and ZnAl₂O₄, seven separations of O 1s from a metal's line, less the same in that metal's own oxide, were 92% (0.23 eV) off in r²SCAN, which misses that bar, though the sources themselves scatter by 0.1 to 0.3 eV. The shifts of metal–metal bonds in GaSe and InSe had the right sign and were 33% too small, but are too few for a test. No shift at a vacancy or a hydride was checked."], "members": [{"member": "cell 1, Ga 33 (4 O)", "r²SCAN": 0.03, "LAK": 0.04, "HSE06": 0.03}, {"member": "cell 1, Ga 67 (4 O)", "r²SCAN": 0.11, "LAK": 0.1, "HSE06": 0.12}, {"member": "cell 2, Ga 34 (5 O)", "r²SCAN": 0.15, "LAK": 0.13, "HSE06": 0.15}, {"member": "cell 2, Ga 54 (6 O)", "r²SCAN": -0.12, "LAK": -0.11, "HSE06": -0.13}, {"member": "cell 3, Ga 46 (5 O)", "r²SCAN": 0.31, "LAK": 0.33, "HSE06": 0.33}, {"member": "cell 3, Ga 55 (5 O)", "r²SCAN": -0.4, "LAK": -0.43, "HSE06": -0.43}, {"member": "cell 4, Ga 49 (4 O)", "r²SCAN": -0.24, "LAK": -0.26, "HSE06": -0.24}, {"member": "cell 4, Ga 54 (5 O)", "r²SCAN": -0.21, "LAK": -0.19, "HSE06": -0.2}, {"member": "cell 5, Ga 45 (5 O)", "r²SCAN": 0.13, "LAK": 0.15, "HSE06": 0.12}, {"member": "cell 5, Ga 61 (4 O)", "r²SCAN": -0.07, "LAK": -0.09, "HSE06": -0.06}, {"member": "cell 6, Ga 52 (5 O)", "r²SCAN": 0.11, "LAK": 0.11, "HSE06": 0.12}, {"member": "cell 6, Ga 62 (5 O)", "r²SCAN": -0.53, "LAK": -0.53, "HSE06": -0.54}, {"member": "cell 7, Ga 29 (4 O)", "r²SCAN": -0.18, "LAK": -0.19, "HSE06": -0.17}, {"member": "cell 7, Ga 49 (4 O)", "r²SCAN": -0.37, "LAK": -0.36, "HSE06": -0.38}, {"member": "cell 8, Ga 46 (4 O)", "r²SCAN": -0.44, "LAK": -0.47, "HSE06": -0.44}, {"member": "cell 8, Ga 60 (5 O)", "r²SCAN": -0.27, "LAK": -0.25, "HSE06": -0.27}], "agreement": {"margin": 0.05, "all methods": {"on_each_member's_sign": {"agree": 15, "disagree": 0, "too_close_to_tell": 1}, "on_each_pair's_order": {"agree": 107, "disagree": 0, "too_close_to_tell": 13}}, "LAK against r²SCAN": {"on_each_member's_sign": {"agree": 15, "disagree": 0, "too_close_to_tell": 1}, "on_each_pair's_order": {"agree": 108, "disagree": 0, "too_close_to_tell": 12}, "mean_difference": -0.00187, "mean_absolute_difference_as_percent_of_the_mean_size": 6.8, "mean_absolute_difference_in_changes_between_members_as_percent_of_their_mean_size": 7.4}, "HSE06 against r²SCAN": {"on_each_member's_sign": {"agree": 15, "disagree": 0, "too_close_to_tell": 1}, "on_each_pair's_order": {"agree": 107, "disagree": 0, "too_close_to_tell": 13}, "mean_difference": 0.0, "mean_absolute_difference_as_percent_of_the_mean_size": 3.8, "mean_absolute_difference_in_changes_between_members_as_percent_of_their_mean_size": 4.6}}}, {"quantity": "the In 3d shift of an atom drawn at random, with the hole, in eV", "methods_and_checks": ["Plane-wave PAW DFT in VASP 6.6.1, with the potentials In_d, Ga_d_GW, Zn, O and H, at 450 eV, in a periodic amorphous cell of about 72 metal atoms, made self-consistent at the one k-point (¼, ¼, ¼). Each run begins with a rough one in PBEsol, which in a charged cell gives a BRMIX warning, as it starts from neutral atoms. Every run is a single point at a structure that r²SCAN relaxed in our DFT code, in a cell that a learned potential had quenched. r²SCAN and LAK are meta-GGAs, and HSE06 is a screened hybrid. A shift is a core electron's binding energy, as XPS sees it, less its element's mean in the perfect cell. An initial-state shift has no hole, and is that of the depth of r²SCAN's 1s level, for the metals too. A shift with the hole comes from the cost in total energy of taking an electron from one atom's O 1s, In 3d, Ga 2p or Zn 2p shell and out of the cell, while the valence electrons relax, without spin, and the atoms and the other core electrons are held. That cost less the 1s level's depth is set against its mean over eight O, or two atoms of that metal, drawn at random from the perfect cell, and the difference is added to the initial-state shift. So a cell's drawn atoms of one element have the same mean shift in every method, and the methods' agreement on the metals is partly by construction. The crystals were relaxed in r²SCAN in VASP, and then run likewise. In, Ga and Zn count as bonded to O within 2.65, 2.35 and 2.5 Å, and to H within 2.45, 2.2 and 2.25, and H to O within 1.3. An initial-state shift can have the wrong sign beside a defect: in our first 450 or so defects, r²SCAN's hole added 0.4 to 1.0 eV at a hydroxyl, and took 0.3 to 1.0 eV from a metal with trapped electrons, 0.2 ± 0.1 from a hydride's metal and 0.1 ± 0.2 from an O beside a vacancy. Beside a charged defect that was alone, with no free carriers, the shifts would be roughly 0.2 eV higher for each positive charge and lower for each negative one, which can be 100% of them, and that isn't added. The few drawn atoms leave the zero of the shifts with a hole unsure by about 0.04 eV, or 8% of a shift of 0.5 eV. In five defects' cells, a cutoff of 600 eV or four k-points moved r²SCAN's shifts by at most 0.01 eV, or 2% of their mean size. Between gases, such shifts were within about 5% of those of PySCF with all electrons, though each metal had only two or three gases. No larger cell was tried, and no second code has repeated a film. Against hydroxyls' measured O 1s shifts in eight crystalline hydroxides and oxyhydroxides, r²SCAN's were 14% (0.16 eV) off on average, mostly too small, which passes our bar of 25%. LAK's and HSE06's were 12% off. In amorphous InGaZnO₄, ZnGa₂O₄ and ZnAl₂O₄, seven separations of O 1s from a metal's line, less the same in that metal's own oxide, were 92% (0.23 eV) off in r²SCAN, which misses that bar, though the sources themselves scatter by 0.1 to 0.3 eV. The shifts of metal–metal bonds in GaSe and InSe had the right sign and were 33% too small, but are too few for a test. No shift at a vacancy or a hydride was checked."], "members": [{"member": "cell 1, In 20 (6 O)", "r²SCAN": 0.3, "LAK": 0.31, "HSE06": 0.33}, {"member": "cell 1, In 4 (7 O)", "r²SCAN": -0.11, "LAK": -0.11, "HSE06": -0.13}, {"member": "cell 2, In 2 (5 O)", "r²SCAN": 0.16, "LAK": 0.17, "HSE06": 0.13}, {"member": "cell 2, In 20 (5 O)", "r²SCAN": 0.36, "LAK": 0.35, "HSE06": 0.39}, {"member": "cell 3, In 12 (6 O)", "r²SCAN": 0.06, "LAK": 0.04, "HSE06": 0.06}, {"member": "cell 3, In 15 (6 O)", "r²SCAN": 0.18, "LAK": 0.2, "HSE06": 0.18}, {"member": "cell 4, In 23 (6 O)", "r²SCAN": -0.38, "LAK": -0.4, "HSE06": -0.39}, {"member": "cell 4, In 8 (5 O)", "r²SCAN": 0.0, "LAK": 0.02, "HSE06": 0.01}, {"member": "cell 5, In 11 (5 O)", "r²SCAN": 0.24, "LAK": 0.24, "HSE06": 0.25}, {"member": "cell 5, In 23 (6 O)", "r²SCAN": 0.05, "LAK": 0.05, "HSE06": 0.04}, {"member": "cell 6, In 0 (5 O)", "r²SCAN": 0.2, "LAK": 0.21, "HSE06": 0.22}, {"member": "cell 6, In 20 (6 O)", "r²SCAN": -0.03, "LAK": -0.03, "HSE06": -0.04}, {"member": "cell 7, In 16 (5 O)", "r²SCAN": -0.12, "LAK": -0.1, "HSE06": -0.12}, {"member": "cell 7, In 7 (6 O)", "r²SCAN": -0.39, "LAK": -0.41, "HSE06": -0.39}, {"member": "cell 8, In 0 (6 O)", "r²SCAN": -0.3, "LAK": -0.35, "HSE06": -0.31}, {"member": "cell 8, In 9 (6 O)", "r²SCAN": 0.47, "LAK": 0.51, "HSE06": 0.48}], "agreement": {"margin": 0.05, "all methods": {"on_each_member's_sign": {"agree": 12, "disagree": 0, "too_close_to_tell": 4}, "on_each_pair's_order": {"agree": 107, "disagree": 0, "too_close_to_tell": 13}}, "LAK against r²SCAN": {"on_each_member's_sign": {"agree": 12, "disagree": 0, "too_close_to_tell": 4}, "on_each_pair's_order": {"agree": 107, "disagree": 0, "too_close_to_tell": 13}, "mean_difference": 0.000625, "mean_absolute_difference_as_percent_of_the_mean_size": 7.5, "mean_absolute_difference_in_changes_between_members_as_percent_of_their_mean_size": 8.0}, "HSE06 against r²SCAN": {"on_each_member's_sign": {"agree": 13, "disagree": 0, "too_close_to_tell": 3}, "on_each_pair's_order": {"agree": 110, "disagree": 0, "too_close_to_tell": 10}, "mean_difference": 0.00125, "mean_absolute_difference_as_percent_of_the_mean_size": 6.0, "mean_absolute_difference_in_changes_between_members_as_percent_of_their_mean_size": 6.4}}}, {"quantity": "the O 1s shift of an atom drawn at random, with the hole, in eV", "methods_and_checks": ["Plane-wave PAW DFT in VASP 6.6.1, with the potentials In_d, Ga_d_GW, Zn, O and H, at 450 eV, in a periodic amorphous cell of about 72 metal atoms, made self-consistent at the one k-point (¼, ¼, ¼). Each run begins with a rough one in PBEsol, which in a charged cell gives a BRMIX warning, as it starts from neutral atoms. Every run is a single point at a structure that r²SCAN relaxed in our DFT code, in a cell that a learned potential had quenched. r²SCAN and LAK are meta-GGAs, and HSE06 is a screened hybrid. A shift is a core electron's binding energy, as XPS sees it, less its element's mean in the perfect cell. An initial-state shift has no hole, and is that of the depth of r²SCAN's 1s level, for the metals too. A shift with the hole comes from the cost in total energy of taking an electron from one atom's O 1s, In 3d, Ga 2p or Zn 2p shell and out of the cell, while the valence electrons relax, without spin, and the atoms and the other core electrons are held. That cost less the 1s level's depth is set against its mean over eight O, or two atoms of that metal, drawn at random from the perfect cell, and the difference is added to the initial-state shift. So a cell's drawn atoms of one element have the same mean shift in every method, and the methods' agreement on the metals is partly by construction. The crystals were relaxed in r²SCAN in VASP, and then run likewise. In, Ga and Zn count as bonded to O within 2.65, 2.35 and 2.5 Å, and to H within 2.45, 2.2 and 2.25, and H to O within 1.3. An initial-state shift can have the wrong sign beside a defect: in our first 450 or so defects, r²SCAN's hole added 0.4 to 1.0 eV at a hydroxyl, and took 0.3 to 1.0 eV from a metal with trapped electrons, 0.2 ± 0.1 from a hydride's metal and 0.1 ± 0.2 from an O beside a vacancy. Beside a charged defect that was alone, with no free carriers, the shifts would be roughly 0.2 eV higher for each positive charge and lower for each negative one, which can be 100% of them, and that isn't added. The few drawn atoms leave the zero of the shifts with a hole unsure by about 0.04 eV, or 8% of a shift of 0.5 eV. In five defects' cells, a cutoff of 600 eV or four k-points moved r²SCAN's shifts by at most 0.01 eV, or 2% of their mean size. Between gases, such shifts were within about 5% of those of PySCF with all electrons, though each metal had only two or three gases. No larger cell was tried, and no second code has repeated a film. Against hydroxyls' measured O 1s shifts in eight crystalline hydroxides and oxyhydroxides, r²SCAN's were 14% (0.16 eV) off on average, mostly too small, which passes our bar of 25%. LAK's and HSE06's were 12% off. In amorphous InGaZnO₄, ZnGa₂O₄ and ZnAl₂O₄, seven separations of O 1s from a metal's line, less the same in that metal's own oxide, were 92% (0.23 eV) off in r²SCAN, which misses that bar, though the sources themselves scatter by 0.1 to 0.3 eV. The shifts of metal–metal bonds in GaSe and InSe had the right sign and were 33% too small, but are too few for a test. No shift at a vacancy or a hydride was checked."], "members": [{"member": "cell 1, O 114 (InGa2)", "r²SCAN": -0.22, "LAK": -0.24, "HSE06": -0.24}, {"member": "cell 1, O 115 (In2Ga)", "r²SCAN": 0.02, "LAK": 0.03, "HSE06": 0.02}, {"member": "cell 1, O 121 (In2Ga2)", "r²SCAN": -0.06, "LAK": -0.06, "HSE06": -0.07}, {"member": "cell 1, O 133 (InGa2)", "r²SCAN": 0.47, "LAK": 0.49, "HSE06": 0.48}, {"member": "cell 1, O 135 (InGa3)", "r²SCAN": 0.47, "LAK": 0.48, "HSE06": 0.48}, {"member": "cell 1, O 159 (In2Ga2)", "r²SCAN": 0.18, "LAK": 0.18, "HSE06": 0.18}, {"member": "cell 1, O 177 (In2Ga)", "r²SCAN": 0.3, "LAK": 0.3, "HSE06": 0.32}, {"member": "cell 1, O 87 (InGa3)", "r²SCAN": 0.14, "LAK": 0.12, "HSE06": 0.13}, {"member": "cell 2, O 100 (In2Ga)", "r²SCAN": -0.32, "LAK": -0.32, "HSE06": -0.31}, {"member": "cell 2, O 116 (In2Ga)", "r²SCAN": -0.18, "LAK": -0.17, "HSE06": -0.17}, {"member": "cell 2, O 147 (Ga3)", "r²SCAN": 0.24, "LAK": 0.24, "HSE06": 0.23}, {"member": "cell 2, O 177 (In2Ga2)", "r²SCAN": -0.59, "LAK": -0.64, "HSE06": -0.6}, {"member": "cell 2, O 80 (InGa2)", "r²SCAN": -0.49, "LAK": -0.51, "HSE06": -0.51}, {"member": "cell 2, O 85 (In2Ga)", "r²SCAN": -0.64, "LAK": -0.62, "HSE06": -0.64}, {"member": "cell 2, O 86 (In2Ga2)", "r²SCAN": -0.03, "LAK": -0.01, "HSE06": -0.01}, {"member": "cell 2, O 88 (Ga3)", "r²SCAN": 0.25, "LAK": 0.26, "HSE06": 0.24}, {"member": "cell 3, O 100 (In2Ga)", "r²SCAN": -0.45, "LAK": -0.45, "HSE06": -0.45}, {"member": "cell 3, O 103 (In2Ga2)", "r²SCAN": 0.72, "LAK": 0.74, "HSE06": 0.74}, {"member": "cell 3, O 106 (Ga3)", "r²SCAN": -0.18, "LAK": -0.19, "HSE06": -0.19}, {"member": "cell 3, O 131 (Ga3)", "r²SCAN": 1.11, "LAK": 1.14, "HSE06": 1.14}, {"member": "cell 3, O 137 (In2Ga)", "r²SCAN": -0.54, "LAK": -0.53, "HSE06": -0.55}, {"member": "cell 3, O 143 (In3)", "r²SCAN": -0.67, "LAK": -0.67, "HSE06": -0.67}, {"member": "cell 3, O 159 (In3Ga)", "r²SCAN": -0.45, "LAK": -0.5, "HSE06": -0.47}, {"member": "cell 3, O 162 (In2Ga)", "r²SCAN": -0.87, "LAK": -0.88, "HSE06": -0.89}, {"member": "cell 4, O 100 (In2Ga)", "r²SCAN": 0.15, "LAK": 0.17, "HSE06": 0.16}, {"member": "cell 4, O 107 (InGa2)", "r²SCAN": -0.26, "LAK": -0.27, "HSE06": -0.28}, {"member": "cell 4, O 129 (InGa2)", "r²SCAN": 0.74, "LAK": 0.76, "HSE06": 0.78}, {"member": "cell 4, O 160 (In3Ga)", "r²SCAN": -0.04, "LAK": -0.05, "HSE06": -0.05}, {"member": "cell 4, O 172 (Ga3)", "r²SCAN": -0.37, "LAK": -0.37, "HSE06": -0.39}, {"member": "cell 4, O 174 (In2Ga2)", "r²SCAN": -0.16, "LAK": -0.18, "HSE06": -0.16}, {"member": "cell 4, O 179 (In2Ga2)", "r²SCAN": 0.38, "LAK": 0.41, "HSE06": 0.39}, {"member": "cell 4, O 79 (In3Ga)", "r²SCAN": -0.11, "LAK": -0.14, "HSE06": -0.12}, {"member": "cell 5, O 101 (InGa2)", "r²SCAN": -0.65, "LAK": -0.67, "HSE06": -0.68}, {"member": "cell 5, O 125 (In2Ga2)", "r²SCAN": -0.24, "LAK": -0.25, "HSE06": -0.26}, {"member": "cell 5, O 143 (Ga3)", "r²SCAN": 0.63, "LAK": 0.63, "HSE06": 0.63}, {"member": "cell 5, O 147 (In3Ga)", "r²SCAN": 0.04, "LAK": 0.02, "HSE06": 0.05}, {"member": "cell 5, O 151 (In2Ga)", "r²SCAN": 0.27, "LAK": 0.3, "HSE06": 0.28}, {"member": "cell 5, O 158 (In2Ga)", "r²SCAN": 0.24, "LAK": 0.27, "HSE06": 0.26}, {"member": "cell 5, O 169 (InGa2)", "r²SCAN": -0.13, "LAK": -0.13, "HSE06": -0.14}, {"member": "cell 5, O 73 (In2Ga)", "r²SCAN": 0.22, "LAK": 0.22, "HSE06": 0.23}, {"member": "cell 6, O 105 (InGa2)", "r²SCAN": 0.13, "LAK": 0.15, "HSE06": 0.13}, {"member": "cell 6, O 110 (In2Ga)", "r²SCAN": -0.73, "LAK": -0.75, "HSE06": -0.74}, {"member": "cell 6, O 135 (Ga3)", "r²SCAN": 0.28, "LAK": 0.28, "HSE06": 0.29}, {"member": "cell 6, O 136 (InGa2)", "r²SCAN": 0.16, "LAK": 0.17, "HSE06": 0.16}, {"member": "cell 6, O 169 (Ga3)", "r²SCAN": -0.47, "LAK": -0.51, "HSE06": -0.48}, {"member": "cell 6, O 174 (InGa2)", "r²SCAN": -0.37, "LAK": -0.38, "HSE06": -0.38}, {"member": "cell 6, O 80 (In2Ga)", "r²SCAN": -0.2, "LAK": -0.18, "HSE06": -0.19}, {"member": "cell 6, O 97 (Ga3)", "r²SCAN": 0.65, "LAK": 0.66, "HSE06": 0.66}, {"member": "cell 7, O 132 (InGa2)", "r²SCAN": 0.08, "LAK": 0.1, "HSE06": 0.07}, {"member": "cell 7, O 138 (In2Ga)", "r²SCAN": -0.72, "LAK": -0.73, "HSE06": -0.73}, {"member": "cell 7, O 146 (InGa2)", "r²SCAN": 0.07, "LAK": 0.06, "HSE06": 0.09}, {"member": "cell 7, O 151 (InGa2)", "r²SCAN": -0.06, "LAK": -0.06, "HSE06": -0.06}, {"member": "cell 7, O 167 (InGa2)", "r²SCAN": 0.67, "LAK": 0.68, "HSE06": 0.7}, {"member": "cell 7, O 170 (InGa2)", "r²SCAN": -0.67, "LAK": -0.68, "HSE06": -0.7}, {"member": "cell 7, O 174 (InGa2)", "r²SCAN": -0.04, "LAK": -0.04, "HSE06": -0.04}, {"member": "cell 7, O 90 (Ga3)", "r²SCAN": 0.41, "LAK": 0.42, "HSE06": 0.42}, {"member": "cell 8, O 103 (In2Ga)", "r²SCAN": -0.16, "LAK": -0.17, "HSE06": -0.16}, {"member": "cell 8, O 109 (InGa2)", "r²SCAN": 0.39, "LAK": 0.39, "HSE06": 0.4}, {"member": "cell 8, O 147 (InGa2)", "r²SCAN": -0.48, "LAK": -0.49, "HSE06": -0.5}, {"member": "cell 8, O 153 (InGa2)", "r²SCAN": -0.19, "LAK": -0.19, "HSE06": -0.2}, {"member": "cell 8, O 156 (Ga3)", "r²SCAN": 0.36, "LAK": 0.39, "HSE06": 0.36}, {"member": "cell 8, O 159 (InGa2)", "r²SCAN": -0.2, "LAK": -0.21, "HSE06": -0.21}, {"member": "cell 8, O 92 (InGa2)", "r²SCAN": -0.17, "LAK": -0.19, "HSE06": -0.17}, {"member": "cell 8, O 97 (Ga3)", "r²SCAN": 1.0, "LAK": 1.01, "HSE06": 1.03}], "agreement": {"margin": 0.05, "all methods": {"on_each_member's_sign": {"agree": 59, "disagree": 0, "too_close_to_tell": 5}, "on_each_pair's_order": {"agree": 1858, "disagree": 0, "too_close_to_tell": 158}}, "LAK against r²SCAN": {"on_each_member's_sign": {"agree": 59, "disagree": 0, "too_close_to_tell": 5}, "on_each_pair's_order": {"agree": 1866, "disagree": 0, "too_close_to_tell": 150}, "mean_difference": -0.000313, "mean_absolute_difference_as_percent_of_the_mean_size": 3.8, "mean_absolute_difference_in_changes_between_members_as_percent_of_their_mean_size": 4.0}, "HSE06 against r²SCAN": {"on_each_member's_sign": {"agree": 59, "disagree": 0, "too_close_to_tell": 5}, "on_each_pair's_order": {"agree": 1871, "disagree": 0, "too_close_to_tell": 145}, "mean_difference": -0.000313, "mean_absolute_difference_as_percent_of_the_mean_size": 3.3, "mean_absolute_difference_in_changes_between_members_as_percent_of_their_mean_size": 3.3}}}]}